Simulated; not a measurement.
{"formula": "Rb2PtF6", "space_group": "P-3m1", "property": "effective masses", "method": {"name": "r²SCAN without spin–orbit coupling or phonons, as the bare bands' conductivity masses, averaged over each edge's carriers at 300 K", "program": "The DFT code and BoltzTraP2 26.3.1"}, "notes": ["A carrier's mass is the harmonic mean over directions.", "The distance to the next band is the least at one k-point, among the states within 0.1 eV of the edge.", "Spin–orbit coupling on its heavy atoms can change the masses markedly.", "Values are capped at 50 mₑ. A heavier mass is only rough, and the interpolation's noise can make it far too light.", "The remaining notes are on the crystal's structure and ground state.", "In our tests on compounds of Rh, Ir, Pd, Pt or Au with oxygen or a halogen, the gap in r²SCAN was typically 30 to 50% narrower than HSE06's, which may itself be too wide.", "With spin–orbit coupling a gap in r²SCAN is usually too narrow, so it needn't be nearer the real one than the gap without."], "caution": "Some of these results are doubtful; see the notes after them.", "structure": {"cell": {"a": 5.95, "c": 4.769}, "sites": [["Rb", "2d", "1/3", "2/3", 0.2891], ["Pt", "1a", 0, 0, 0], ["F", "6i", 0.1589, 0.8411, 0.7785]], "relaxed_in": "r²SCAN", "starting_structure": "a calculated one from the Materials Project"}, "values": {"electron_mass_mₑ": 5.7, "electron_masses_by_direction_mₑ": {"in the ab plane": 3.8, "along c": "over 50"}, "electron_density_of_states_mass_mₑ": 16, "effective_density_of_conduction_states_at_300_K_per_cm3": 1.6e+21, "conduction_bottom_at": "M", "distance_to_the_next_conduction_band_eV": 0.05, "hole_mass_mₑ": 11, "hole_masses_by_direction_mₑ": {"in the ab plane": 15, "along c": 6.8}, "hole_density_of_states_mass_mₑ": 21, "effective_density_of_valence_states_at_300_K_per_cm3": 2.4e+21, "valence_top_at": "H", "distance_to_the_next_valence_band_eV": 0.0}, "ground_state": {"method": "r²SCAN", "program": "dft", "energy_above_hull_meV_per_atom": 0, "magnetic_order": "none"}, "notes_on_the_results": {"notes": ["Electrons, whose edge lies at M: 3.84 mₑ in the ab plane and 340 along c, with a harmonic mean of 5.72. Their density-of-states mass, with all bands and valleys, is 16.2 mₑ. At the edge's own wavevector, the next band lies 0.29 eV higher. Among the states within 0.1 eV of the edge, that vertical distance falls to about 0.05 eV.", "HSE06 puts the valence top at M, so the holes' masses may differ from these."], "on_the_method": {"known_error": "We have no test on bands as narrow as its electrons' and holes', whose masses depend strongly on the functional, and whose real carriers often hop as small polarons."}}, "run_times": {"this_property": ["r²SCAN single point with band energies, 3 runs (9 atoms, 80 k-points): from 5 s (bands at 2 k-points) to 10 s (bands at 53 k-points) on 4 vCPUs (AMD EPYC), summing to 23 s.", "r²SCAN single point with band energies, 3 runs (9 atoms, 80 k-points): from 6 s (bands at 226 k-points) to 9 s (bands at 320 k-points) on 16 vCPUs (AMD EPYC), summing to 24 s.", "BoltzTraP2, band interpolation and Boltzmann transport (9 atoms, 5 bands, 287 irreducible k-points): 9 s on 4 vCPUs (AMD EPYC).", "Together these used 8.5 vCPU-minutes."]}}